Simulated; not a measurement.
{"material": "P6₃/mmc PdTe(10-10) on Fdd2 Y₃Ge₅(001)", "family": "joints between two conductors", "design": {"substrate": "Y3Ge5", "film": "PdTe", "fit": 1}, "method": "One abrupt interface between two stoichiometric slabs in vacuum, at 0 K, with the film strained to the substrate. Indices are on the axes of each space group's standard setting. Each crystal was relaxed beforehand in r²SCAN+rVV10 in VASP. The learned potential PET-MAD ranked its faces and endings, and with D3 chose the arrangement, and but for magnetic metals and some other magnets set the film's thinning and inner displacements and each slab's far face, which DFT holds as they are. r²SCAN+rVV10 in our DFT code (PAW, 480 eV, dipole correction) relaxed up to 6 Å on each side of the interface, and the same atoms of each slab alone, for up to three pairs of endings. The values are those of the pair with the highest work of separation less the cost of its two cuts, which is the potential's less what the bare slabs gain in DFT.", "check_against_measurements": {"summary": "The works were compared with published values for 30 pairs. The 6 pairs of solid elements, whose values rest on estimated surface energies, were 0.27 J/m² off (root mean square), but the 24 of a metal on a carbide, nitride or boride, mostly measured as liquid drops and then raised by 28% (the median by which the solid metals' calculated surface energies exceed their liquids' measured surface tensions), were 1.3 J/m² too high on average, and their differences hardly beat predicting none (1.15 against 1.26 J/m²). The work functions of 41 faces, nearly all of elements, were 0.31 eV off, and 0.11 eV too low on average. Works between other compounds, and the distance, are unchecked. About a fifth of the library was added after this comparison: most of its magnets, ordered alloys and semimetals, every crystal of over 24 atoms, and those with Pr, Nd or a noble gas.", "properties": {"work of separation": {"bar": "missed, with an error in a change of 1.18 J/m², against a bar of 0.45 and 1.44 for predicting no change", "least_change_taken_as_resolved": "1.45 J/m²"}, "contact potential": {"bar": "missed, with an error in a change of 0.41 eV, against a bar of 0.30 and 0.82 for predicting no change", "least_change_taken_as_resolved": "0.45 eV"}}}, "warnings": ["Nothing tests how far the two crystals would react in time, or whether this interface could be grown. Other faces, endings or oxygen contents can give very different values."], "caution": "Some of these results are doubtful; see the notes after them.", "substrate": {"formula": "Y3Ge5", "space_group": "Fdd2", "lattice_lengths_A": [5.744, 17.311, 13.691], "face": "(001)", "cells_in_the_ending": 1, "outer_planes_before_relaxing": "Ge₂, Ge at 0.5 Å, Y₃ at 1.4 Å, Ge₂ at 2.5 Å", "on_the_relaxed_bare_face": "each element's outermost atom lies at a depth of 0.0 Å for Ge and 1.2 Å for Y", "bare_work_function_eV": 4.41}, "film": {"formula": "PdTe", "space_group": "P6_3/mmc", "lattice_lengths_A": [4.17, 4.17, 5.708], "face": "(10-10)", "cells_in_the_ending": 1, "outer_planes_before_relaxing": "Te, Pd₂ at 1.2 Å, Te at 2.4 Å", "on_the_relaxed_bare_face": "each element's outermost atom lies at a depth of 0.0 Å for Te and 1.1 Å for Pd", "note": "The lattice lengths are the unstrained crystal's, and the bare levels the strained film's.", "bare_work_function_eV": 5.0}, "fit": "4 cells of PdTe(10-10) on 2 of Y₃Ge₅(001), with [0001] along [100], in 99.4 Å² and 128 atoms; the film is strained by +3.8% and +0.6% in the plane and −3.1% along its normal", "values": {"work_of_separation_J_per_m2": 1.49, "shortest_distance_across_A": 2.41, "contact_potential_eV": 0.59}, "standard_errors": {}, "definitions": {"work_of_separation_J_per_m2": "The energy to part the interface into two relaxed slabs, with the film still strained.", "shortest_distance_across_A": "The shortest distance between an atom of the substrate and one of the film.", "contact_potential_eV": "The film's work function less the substrate's, on the bare faces that join."}, "search": ["the learned potential PET-MAD, with D3's dispersion, relaxed 32 placings, and has a work of separation of 1.50 J/m² for this one", "Y₃Ge₅ ends, before relaxing and in one cell of its face, in Ge₂, Ge at 0.5 Å, Y₃ at 1.4 Å, Ge₂ at 2.5 Å", "PdTe ends, before relaxing and in one cell of its face, in Te, Pd₂ at 1.2 Å, Te at 2.4 Å"], "other_endings": [], "bonding": "shortest distance across 2.41 Å (Pd–Ge, the film's atom first); contacts within 1.17 times their covalent radii and 0.7 Å of both atoms' shortest: Pd–Ge 8.0 per nm² at 2.41–2.48 Å, Te–Ge 1.0 per nm² at 2.89 Å, Te–Y 6.0 per nm² at 3.12–3.30 Å", "structure": {"cell_A": [[5.744, 0.0, 0.0], [0.0, 17.311, 0.0], [0.0, 0.0, 40.32]], "symbols": "Ge Ge Y Y Y Ge Ge Ge Ge Ge Y Y Y Ge Ge Ge Ge Ge Y Y Y Ge Ge Ge Ge Ge Y Y Y Ge Ge Ge Ge Ge Y Y Y Ge Ge Ge Ge Ge Y Y Y Ge Ge Ge Ge Ge Y Y Y Ge Ge Ge Ge Ge Y Y Y Ge Ge Ge Te Pd Pd Te Te Pd Pd Te Te Pd Pd Te Te Pd Pd Te Te Pd Pd Te Te Pd Pd Te Te Pd Pd Te Te Pd Pd Te Te Pd Pd Te Te Pd Pd Te Te Pd Pd Te Te Pd Pd Te Te Pd Pd Te Te Pd Pd Te Te Pd Pd Te Te Pd Pd Te", "substrate_atoms": 64, "positions_from_the_learned_potential_A": [[1.44, 7.07, 6.69], [1.44, 1.6, 6.69], [4.35, 7.3, 7.72], [4.27, 1.35, 7.71], [1.44, 4.33, 7.93], [4.31, 4.33, 8.59], [1.61, 7.37, 9.12], [1.26, 1.29, 9.12], [2.96, 2.83, 10.17], [5.66, 5.83, 10.17], [5.71, 2.88, 11.25], [2.91, 5.78, 11.25], [2.87, 0.0, 11.34], [0.0, 0.0, 12.14], [2.53, 3.21, 12.65], [0.35, 5.45, 12.65], [4.31, 7.14, 13.6], [4.3, 1.51, 13.6], [1.47, 7.24, 14.73], [1.4, 1.41, 14.74], [4.3, 4.34, 14.8], [1.43, 4.35, 15.55], [4.49, 7.38, 16.09], [4.16, 1.26, 16.05], [0.04, 2.89, 17.19], [2.75, 5.82, 17.22], [2.86, 2.98, 18.02], [5.71, 5.7, 18.26], [0.11, 0.03, 18.22], [2.99, 0.04, 18.44], [4.19, 1.54, 20.27], [4.2, 4.18, 20.27], [4.31, 15.72, 6.69], [4.31, 10.25, 6.69], [1.48, 15.96, 7.72], [1.39, 10.01, 7.71], [4.31, 12.99, 7.93], [1.44, 12.98, 8.59], [4.48, 16.02, 9.12], [4.14, 9.94, 9.12], [0.09, 11.48, 10.17], [2.78, 14.48, 10.17], [2.84, 11.54, 11.25], [0.03, 14.43, 11.25], [5.74, 8.66, 11.34], [2.87, 8.66, 12.14], [5.4, 11.87, 12.65], [3.22, 14.1, 12.65], [1.44, 15.8, 13.6], [1.43, 10.17, 13.6], [4.37, 15.89, 14.76], [4.26, 10.07, 14.75], [1.44, 13.0, 14.8], [4.32, 13.01, 15.61], [1.62, 16.0, 16.06], [1.25, 9.92, 16.02], [2.93, 11.53, 17.19], [5.71, 14.47, 17.29], [0.03, 11.6, 18.04], [2.86, 14.37, 18.25], [2.74, 8.63, 18.2], [5.62, 8.65, 18.55], [4.37, 10.17, 20.29], [4.37, 12.82, 20.24], [4.28, 0.59, 33.63], [2.86, 2.75, 32.5], [5.7, 2.76, 32.5], [1.41, 4.92, 31.58], [4.28, 2.75, 30.17], [2.83, 0.59, 29.12], [5.73, 0.59, 29.12], [1.42, 2.75, 27.98], [4.29, 0.59, 26.76], [2.79, 2.73, 25.65], [5.69, 2.76, 25.62], [1.27, 4.97, 24.47], [4.2, 2.67, 23.35], [3.02, 0.56, 22.2], [0.18, 0.88, 21.84], [1.29, 3.21, 20.75], [4.28, 4.92, 33.63], [2.86, 7.08, 32.5], [5.7, 7.08, 32.5], [1.41, 9.24, 31.58], [4.28, 7.08, 30.17], [2.83, 4.91, 29.12], [5.73, 4.91, 29.12], [1.42, 7.08, 27.98], [4.29, 4.92, 26.76], [2.79, 7.04, 25.63], [5.65, 7.12, 25.58], [1.46, 9.25, 24.49], [4.11, 7.08, 23.23], [2.89, 4.79, 22.26], [5.72, 5.29, 21.88], [1.25, 7.42, 20.72], [4.28, 9.24, 33.63], [2.86, 11.4, 32.5], [5.7, 11.41, 32.5], [1.41, 13.57, 31.58], [4.28, 11.41, 30.17], [2.83, 9.24, 29.12], [5.73, 9.24, 29.12], [1.42, 11.41, 27.98], [4.29, 9.24, 26.76], [2.87, 11.42, 25.62], [0.03, 11.4, 25.67], [1.56, 13.64, 24.46], [4.39, 11.36, 23.37], [2.7, 9.47, 21.91], [5.6, 9.27, 22.22], [1.54, 11.8, 20.78], [4.28, 13.57, 33.63], [2.86, 15.73, 32.5], [5.7, 15.74, 32.5], [1.41, 0.59, 31.58], [4.28, 15.73, 30.17], [2.83, 13.57, 29.12], [5.73, 13.57, 29.12], [1.42, 15.73, 27.98], [4.29, 13.57, 26.76], [2.91, 15.77, 25.55], [0.03, 15.71, 25.62], [1.37, 0.6, 24.45], [4.45, 15.71, 23.23], [2.85, 13.91, 21.86], [5.69, 13.46, 22.21], [1.58, 16.06, 20.69]], "relaxed_positions_A": [[1.44, 7.07, 6.69], [1.44, 1.6, 6.69], [4.35, 7.3, 7.72], [4.27, 1.35, 7.71], [1.44, 4.33, 7.93], [4.31, 4.33, 8.59], [1.61, 7.37, 9.12], [1.26, 1.29, 9.12], [2.96, 2.83, 10.17], [5.66, 5.83, 10.17], [5.71, 2.88, 11.25], [2.91, 5.78, 11.25], [2.87, 0.0, 11.34], [0.0, 0.0, 12.14], [2.53, 3.21, 12.65], [0.35, 5.45, 12.65], [4.31, 7.14, 13.6], [4.3, 1.51, 13.6], [1.48, 7.24, 14.73], [1.39, 1.41, 14.76], [4.3, 4.34, 14.8], [1.42, 4.34, 15.53], [4.5, 7.38, 16.09], [4.17, 1.26, 16.07], [0.02, 2.91, 17.2], [2.75, 5.82, 17.2], [2.84, 3.0, 18.04], [5.69, 5.7, 18.26], [0.11, 0.02, 18.25], [2.99, 0.07, 18.4], [4.17, 1.53, 20.25], [4.18, 4.16, 20.3], [4.31, 15.72, 6.69], [4.31, 10.25, 6.69], [1.48, 15.96, 7.72], [1.39, 10.01, 7.71], [4.31, 12.99, 7.93], [1.44, 12.98, 8.59], [4.48, 16.02, 9.12], [4.14, 9.94, 9.12], [0.09, 11.48, 10.17], [2.78, 14.48, 10.17], [2.84, 11.54, 11.25], [0.03, 14.43, 11.25], [5.74, 8.66, 11.34], [2.87, 8.66, 12.14], [5.4, 11.87, 12.65], [3.22, 14.1, 12.65], [1.44, 15.8, 13.6], [1.43, 10.17, 13.6], [4.37, 15.89, 14.76], [4.26, 10.06, 14.75], [1.44, 12.99, 14.81], [4.33, 13.01, 15.58], [1.62, 15.99, 16.07], [1.28, 9.94, 16.02], [2.97, 11.54, 17.19], [5.71, 14.43, 17.28], [0.05, 11.57, 18.03], [2.89, 14.37, 18.27], [2.74, 8.62, 18.21], [5.62, 8.62, 18.65], [4.38, 10.15, 20.29], [4.46, 12.79, 20.24], [4.28, 0.61, 33.64], [2.86, 2.77, 32.51], [5.7, 2.78, 32.51], [1.41, 4.94, 31.58], [4.28, 2.78, 30.18], [2.83, 0.61, 29.13], [5.73, 0.61, 29.13], [1.41, 2.78, 27.99], [4.29, 0.61, 26.77], [2.77, 2.76, 25.62], [5.67, 2.78, 25.63], [1.31, 4.98, 24.51], [4.18, 2.72, 23.34], [2.94, 0.58, 22.19], [0.08, 0.78, 21.9], [1.28, 3.13, 20.8], [4.28, 4.94, 33.64], [2.86, 7.1, 32.51], [5.7, 7.11, 32.51], [1.41, 9.27, 31.58], [4.28, 7.1, 30.18], [2.83, 4.94, 29.13], [5.73, 4.94, 29.13], [1.41, 7.1, 27.99], [4.29, 4.94, 26.77], [2.82, 7.1, 25.63], [5.68, 7.14, 25.59], [1.47, 9.27, 24.49], [4.17, 7.12, 23.23], [2.87, 4.9, 22.25], [5.71, 5.24, 21.87], [1.35, 7.33, 20.77], [4.28, 9.27, 33.64], [2.86, 11.43, 32.51], [5.7, 11.44, 32.51], [1.41, 13.6, 31.58], [4.28, 11.43, 30.18], [2.83, 9.27, 29.13], [5.73, 9.27, 29.13], [1.41, 11.43, 27.99], [4.29, 9.27, 26.77], [2.9, 11.46, 25.62], [0.05, 11.44, 25.65], [1.49, 13.65, 24.5], [4.41, 11.42, 23.34], [2.78, 9.42, 22.0], [5.65, 9.29, 22.23], [1.55, 11.75, 20.82], [4.28, 13.6, 33.64], [2.86, 15.76, 32.51], [5.7, 15.76, 32.51], [1.41, 0.61, 31.58], [4.28, 15.76, 30.18], [2.83, 13.6, 29.13], [5.73, 13.6, 29.13], [1.41, 15.76, 27.99], [4.29, 13.6, 26.77], [2.88, 15.78, 25.58], [0.0, 15.76, 25.62], [1.36, 0.6, 24.45], [4.38, 15.76, 23.23], [2.91, 13.9, 21.71], [5.74, 13.61, 22.19], [1.46, 15.97, 20.7]], "largest_force_eV_per_A": 0.052}, "notes_on_the_results": {"warnings": ["The joined cell has rearranged, moving an atom of Ge in Y₃Ge₅ by 2.7 Å, and another search could end elsewhere."]}, "run_times": ["structure search with the learned potential PET-MAD and D3 (128 atoms): 219 s on 16 vCPUs (AMD EPYC).", "r²SCAN+rVV10 relaxation of a slab in our DFT code, 3 runs (64 to 128 atoms): 159 to 1,146 s each on 16 vCPUs (Intel Xeon).", "r²SCAN+rVV10 single point of a slab in our DFT code, 3 runs (64 to 128 atoms): 78 to 538 s each on 16 vCPUs (Intel Xeon)."]}